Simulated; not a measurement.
{"material": "amorphous Zr₀.₈Tm₀.₂O₁.₉ on GaN", "family": "amorphous insulators on GaN and silicon carbide", "design": {"channel": "GaN", "host": "Zr", "guest": "Tm", "share": 0.2, "nitrogen": 0}, "what": "one periodic stack of amorphous Zr₀.₈Tm₀.₂O₁.₉ and GaN(0001), with two interfaces", "formula": "Ga120Tm8Zr32H18N120O85", "method": "Quenched from the melt with the learned potential PET-MAD, and partly relaxed in r²SCAN (our DFT code) with the channel's inner planes held. The barriers use this stack's line-up, HSE06 edges for the channel, and dielectric-dependent PBE0 edges for the vibrating glass. The channel is two mirrored halves, whose backs are capped with hydrogen and face each other across a gap.", "check_against_measurements": {"summary": "Barriers for holes were compared with 18 photoemission values from three groups, mostly of simple oxides on GaN. A change of insulator within one group's values was 0.63 eV off, against 1.03 eV for predicting no change, but among the metal oxides alone it was hardly better than predicting no change. Barriers for electrons failed the same check (1.6 eV off, no better than no change), and oxynitrides, the interface's own dipole and the other properties are unchecked.", "properties": {"barrier for holes": {"bar": "missed, with an error in a change of 0.63 eV, where 0.5 was allowed and predicting no change gives 1.03", "least_change_taken_as_resolved": "0.65 eV"}}, "failed": {"barrier for electrons": "an error in a change of 1.63 eV, against a bar of 0.50 and 1.60 for predicting no change"}}, "known_limit": "Against 12 measured cases on GaN and SiC, ten of this method's conduction edges were within about 0.8 eV, as often high as low. MgO's was about 3 eV too low, and that of an oxide of Al and Ti 1.5 eV too high. So a change in the barrier for electrons between insulators was no better than predicting none. Where our DFT code holds a lanthanide's 4f shell in the core, it uses pslibrary's PAW files with an added f projector. That projector was set by agreement with VASP, so a repeat in VASP isn't wholly independent.", "caveats": ["The learned potential treated Tm as Lu. DFT has Tm with its 4f shell in the core, so the edges leave out any 4f levels.", "By our own rule, a cell is partly crystallised if its cations' strongest Bragg peak is over half a perfect crystal's. Glassy ones have 0.15 to 0.4 of it, and some lie between.", "The hybrid's gaps of these glasses can miss those of real films by about 2 eV either way. Silica's is 9.9 eV against a measured 8.9 (Afanas'ev and Stesmans, 2000), and MgO's barriers on GaN are 2.3 eV for holes and 0.1 for electrons, against a measured 1.2 and 2.8 (Supardan and colleagues, 2019)."], "against_photoemission": "This very pair wasn't compared. In the check's ZrO₂ on GaN, the insulator's conduction edge over the channel's valence edge is 0.32 eV below one group's measured value, and the barrier for holes is 0.75 eV above one group's measured value. This design may miss by another amount.", "quench_ps": 13.8, "partly_crystallised": false, "strongest_bragg_peak_of_the_cations": 0.242, "barriers_ev": {"electrons": 1.483, "holes": 0.966}, "r2scan_gap_at_one_k_point_ev": 2.15, "largest_force_left_ev_angstrom": 0.043, "structure_from_learned_potential": {"lattice_angstrom": [[9.567, 5.524, 0.0], [-9.567, 5.524, 0.0], [0.0, 0.0, 47.17]], "sites_fractional": [["Ga", 0.0009, 0.4995, 0.5922], ["Ga", 0.1692, 0.8348, 0.5944], ["Ga", 0.0003, 0.9987, 0.5964], ["Ga", 0.1668, 0.3334, 0.5958], ["Ga", 0.3333, 0.6651, 0.595], ["Ga", 0.3363, 0.1721, 0.596], ["Ga", 0.5013, 0.4993, 0.5943], ["Ga", 0.6662, 0.8302, 0.5957], ["Ga", 0.5021, 0.0002, 0.5948], ["Ga", 0.6685, 0.3329, 0.5958], ["Ga", 0.8337, 0.6659, 0.5937], ["Ga", 0.8385, 0.1668, 0.5971], ["N", 0.1691, 0.668, 0.5807], ["N", 0.3368, 0.004, 0.582], ["N", 0.1654, 0.1661, 0.582], ["N", 0.3335, 0.4984, 0.5815], ["N", 0.5016, 0.8329, 0.5814], ["N", 0.5031, 0.3338, 0.5813], ["N", 0.6671, 0.6667, 0.5811], ["N", 0.8333, 0.9985, 0.5828], ["N", 0.6714, 0.1659, 0.5821], ["N", 0.8329, 0.4988, 0.5807], ["N", 0.0003, 0.8339, 0.5812], ["N", 0.0004, 0.3308, 0.5813], ["Ga", 0.1676, 0.6673, 0.5395], ["Ga", 0.3341, 0.0011, 0.5402], ["Ga", 0.1664, 0.1665, 0.5404], ["Ga", 0.3331, 0.4996, 0.54], ["Ga", 0.5005, 0.8333, 0.54], ["Ga", 0.5004, 0.3331, 0.54], ["Ga", 0.6665, 0.6669, 0.5397], ["Ga", 0.8334, 0.0, 0.5407], ["Ga", 0.6679, 0.1667, 0.5404], ["Ga", 0.8326, 0.4994, 0.5395], ["Ga", 0.0001, 0.8339, 0.5399], ["Ga", 0.9999, 0.332, 0.5399], ["N", 0.0, 0.5, 0.5262], ["N", 0.1667, 0.8333, 0.5262], ["N", 0.0, 0.0, 0.5262], ["N", 0.1667, 0.3333, 0.5262], ["N", 0.3333, 0.6667, 0.5262], ["N", 0.3333, 0.1667, 0.5262], ["N", 0.5, 0.5, 0.5262], ["N", 0.6667, 0.8333, 0.5262], ["N", 0.5, 0.0, 0.5262], ["N", 0.6667, 0.3333, 0.5262], ["N", 0.8333, 0.6667, 0.5262], ["N", 0.8333, 0.1667, 0.5262], ["Ga", 0.0, 0.5, 0.4847], ["Ga", 0.1667, 0.8333, 0.4847], ["Ga", 0.0, 0.0, 0.4847], ["Ga", 0.1667, 0.3333, 0.4847], ["Ga", 0.3333, 0.6667, 0.4847], ["Ga", 0.3333, 0.1667, 0.4847], ["Ga", 0.5, 0.5, 0.4847], ["Ga", 0.6667, 0.8333, 0.4847], ["Ga", 0.5, 0.0, 0.4847], ["Ga", 0.6667, 0.3333, 0.4847], ["Ga", 0.8333, 0.6667, 0.4847], ["Ga", 0.8333, 0.1667, 0.4847], ["N", 0.1667, 0.6667, 0.4711], ["N", 0.3333, 1.0, 0.4711], ["N", 0.1667, 0.1667, 0.4711], ["N", 0.3333, 0.5, 0.4711], ["N", 0.5, 0.8333, 0.4711], ["N", 0.5, 0.3333, 0.4711], ["N", 0.6667, 0.6667, 0.4711], ["N", 0.8333, 1.0, 0.4711], ["N", 0.6667, 0.1667, 0.4711], ["N", 0.8333, 0.5, 0.4711], ["N", 0.0, 0.8333, 0.4711], ["N", 1.0, 0.3333, 0.4711], ["Ga", 0.1667, 0.6667, 0.4296], ["Ga", 0.3333, 1.0, 0.4296], ["Ga", 0.1667, 0.1667, 0.4296], ["Ga", 0.3333, 0.5, 0.4296], ["Ga", 0.5, 0.8333, 0.4296], ["Ga", 0.5, 0.3333, 0.4296], ["Ga", 0.6667, 0.6667, 0.4296], ["Ga", 0.8333, 1.0, 0.4296], ["Ga", 0.6667, 0.1667, 0.4296], ["Ga", 0.8333, 0.5, 0.4296], ["Ga", 0.0, 0.8333, 0.4296], ["Ga", 1.0, 0.3333, 0.4296], ["N", 0.0, 0.5, 0.4161], ["N", 0.1667, 0.8333, 0.4161], ["N", 0.0, 0.0, 0.4161], ["N", 0.1667, 0.3333, 0.4161], ["N", 0.3333, 0.6667, 0.4161], ["N", 0.3333, 0.1667, 0.4161], ["N", 0.5, 0.5, 0.4161], ["N", 0.6667, 0.8333, 0.4161], ["N", 0.5, 0.0, 0.4161], ["N", 0.6667, 0.3333, 0.4161], ["N", 0.8333, 0.6667, 0.4161], ["N", 0.8333, 0.1667, 0.4161], ["Ga", 0.0, 0.5, 0.3746], ["Ga", 0.1667, 0.8333, 0.3746], ["Ga", 0.0, 0.0, 0.3746], ["Ga", 0.1667, 0.3333, 0.3746], ["Ga", 0.3333, 0.6667, 0.3746], ["Ga", 0.3333, 0.1667, 0.3746], ["Ga", 0.5, 0.5, 0.3746], ["Ga", 0.6667, 0.8333, 0.3746], ["Ga", 0.5, 0.0, 0.3746], ["Ga", 0.6667, 0.3333, 0.3746], ["Ga", 0.8333, 0.6667, 0.3746], ["Ga", 0.8333, 0.1667, 0.3746], ["N", 0.1667, 0.6667, 0.361], ["N", 0.3333, 1.0, 0.361], ["N", 0.1667, 0.1667, 0.361], ["N", 0.3333, 0.5, 0.361], ["N", 0.5, 0.8333, 0.361], ["N", 0.5, 0.3333, 0.361], ["N", 0.6667, 0.6667, 0.361], ["N", 0.8333, 1.0, 0.361], ["N", 0.6667, 0.1667, 0.361], ["N", 0.8333, 0.5, 0.361], ["N", 0.0, 0.8333, 0.361], ["N", 1.0, 0.3333, 0.361], ["H", 0.3333, 1.0, 0.3394], ["H", 0.1667, 0.1667, 0.3394], ["H", 0.3333, 0.5, 0.3394], ["H", 0.5, 0.8333, 0.3394], ["H", 0.6667, 0.6667, 0.3394], ["H", 0.6667, 0.1667, 0.3394], ["H", 0.8333, 0.5, 0.3394], ["H", 0.0, 0.8333, 0.3394], ["H", 1.0, 0.3333, 0.3394], ["Ga", 0.0022, 0.5033, 0.999], ["Ga", 0.1675, 0.8343, 0.0007], ["Ga", 0.9971, 0.9987, 0.9998], ["Ga", 0.1665, 0.3368, 0.9991], ["Ga", 0.3311, 0.6658, 0.0015], ["Ga", 0.3332, 0.1673, 0.0066], ["Ga", 0.4985, 0.5034, 0.9986], ["Ga", 0.6688, 0.8371, 0.9998], ["Ga", 0.5039, 0.0068, 0.0002], ["Ga", 0.6728, 0.3377, 0.9982], ["Ga", 0.8359, 0.6683, 0.9988], ["Ga", 0.834, 0.1705, 0.9997], ["N", 0.168, 0.6698, 0.0143], ["N", 0.3363, 0.0023, 0.0144], ["N", 0.165, 0.1669, 0.0129], ["N", 0.3341, 0.5005, 0.0142], ["N", 0.501, 0.8368, 0.0131], ["N", 0.5023, 0.3363, 0.012], ["N", 0.6679, 0.6686, 0.0125], ["N", 0.8336, 0.0028, 0.0138], ["N", 0.6684, 0.1716, 0.0136], ["N", 0.833, 0.5028, 0.0134], ["N", 0.999, 0.8342, 0.0138], ["N", 0.0005, 0.335, 0.0133], ["Ga", 0.1663, 0.6664, 0.0552], ["Ga", 0.3338, 0.9986, 0.056], ["Ga", 0.1645, 0.1667, 0.0554], ["Ga", 0.3336, 0.4999, 0.0551], ["Ga", 0.5005, 0.8337, 0.0548], ["Ga", 0.5028, 0.3359, 0.055], ["Ga", 0.6675, 0.6672, 0.0543], ["Ga", 0.8331, 0.0004, 0.0549], ["Ga", 0.6674, 0.1678, 0.0548], ["Ga", 0.8337, 0.5007, 0.0545], ["Ga", 0.9992, 0.8329, 0.0549], ["Ga", 0.9999, 0.3338, 0.0546], ["N", 0.0, 0.5, 0.0686], ["N", 0.1667, 0.8333, 0.0686], ["N", 0.0, 0.0, 0.0686], ["N", 0.1667, 0.3333, 0.0686], ["N", 0.3333, 0.6667, 0.0686], ["N", 0.3333, 0.1667, 0.0686], ["N", 0.5, 0.5, 0.0686], ["N", 0.6667, 0.8333, 0.0686], ["N", 0.5, 0.0, 0.0686], ["N", 0.6667, 0.3333, 0.0686], ["N", 0.8333, 0.6667, 0.0686], ["N", 0.8333, 0.1667, 0.0686], ["Ga", 0.0, 0.5, 0.1101], ["Ga", 0.1667, 0.8333, 0.1101], ["Ga", 0.0, 0.0, 0.1101], ["Ga", 0.1667, 0.3333, 0.1101], ["Ga", 0.3333, 0.6667, 0.1101], ["Ga", 0.3333, 0.1667, 0.1101], ["Ga", 0.5, 0.5, 0.1101], ["Ga", 0.6667, 0.8333, 0.1101], ["Ga", 0.5, 0.0, 0.1101], ["Ga", 0.6667, 0.3333, 0.1101], ["Ga", 0.8333, 0.6667, 0.1101], ["Ga", 0.8333, 0.1667, 0.1101], ["N", 0.1667, 0.6667, 0.1237], ["N", 0.3333, 1.0, 0.1237], ["N", 0.1667, 0.1667, 0.1237], ["N", 0.3333, 0.5, 0.1237], ["N", 0.5, 0.8333, 0.1237], ["N", 0.5, 0.3333, 0.1237], ["N", 0.6667, 0.6667, 0.1237], ["N", 0.8333, 1.0, 0.1237], ["N", 0.6667, 0.1667, 0.1237], ["N", 0.8333, 0.5, 0.1237], ["N", 0.0, 0.8333, 0.1237], ["N", 1.0, 0.3333, 0.1237], ["Ga", 0.1667, 0.6667, 0.1652], ["Ga", 0.3333, 1.0, 0.1652], ["Ga", 0.1667, 0.1667, 0.1652], ["Ga", 0.3333, 0.5, 0.1652], ["Ga", 0.5, 0.8333, 0.1652], ["Ga", 0.5, 0.3333, 0.1652], ["Ga", 0.6667, 0.6667, 0.1652], ["Ga", 0.8333, 1.0, 0.1652], ["Ga", 0.6667, 0.1667, 0.1652], ["Ga", 0.8333, 0.5, 0.1652], ["Ga", 0.0, 0.8333, 0.1652], ["Ga", 1.0, 0.3333, 0.1652], ["N", 0.0, 0.5, 0.1787], ["N", 0.1667, 0.8333, 0.1787], ["N", 0.0, 0.0, 0.1787], ["N", 0.1667, 0.3333, 0.1787], ["N", 0.3333, 0.6667, 0.1787], ["N", 0.3333, 0.1667, 0.1787], ["N", 0.5, 0.5, 0.1787], ["N", 0.6667, 0.8333, 0.1787], ["N", 0.5, 0.0, 0.1787], ["N", 0.6667, 0.3333, 0.1787], ["N", 0.8333, 0.6667, 0.1787], ["N", 0.8333, 0.1667, 0.1787], ["Ga", 0.0, 0.5, 0.2202], ["Ga", 0.1667, 0.8333, 0.2202], ["Ga", 0.0, 0.0, 0.2202], ["Ga", 0.1667, 0.3333, 0.2202], ["Ga", 0.3333, 0.6667, 0.2202], ["Ga", 0.3333, 0.1667, 0.2202], ["Ga", 0.5, 0.5, 0.2202], ["Ga", 0.6667, 0.8333, 0.2202], ["Ga", 0.5, 0.0, 0.2202], ["Ga", 0.6667, 0.3333, 0.2202], ["Ga", 0.8333, 0.6667, 0.2202], ["Ga", 0.8333, 0.1667, 0.2202], ["N", 0.1667, 0.6667, 0.2338], ["N", 0.3333, 1.0, 0.2338], ["N", 0.1667, 0.1667, 0.2338], ["N", 0.3333, 0.5, 0.2338], ["N", 0.5, 0.8333, 0.2338], ["N", 0.5, 0.3333, 0.2338], ["N", 0.6667, 0.6667, 0.2338], ["N", 0.8333, 1.0, 0.2338], ["N", 0.6667, 0.1667, 0.2338], ["N", 0.8333, 0.5, 0.2338], ["N", 0.0, 0.8333, 0.2338], ["N", 1.0, 0.3333, 0.2338], ["H", 0.3333, 1.0, 0.2554], ["H", 0.1667, 0.1667, 0.2554], ["H", 0.3333, 0.5, 0.2554], ["H", 0.5, 0.8333, 0.2554], ["H", 0.6667, 0.6667, 0.2554], ["H", 0.6667, 0.1667, 0.2554], ["H", 0.8333, 0.5, 0.2554], ["H", 0.0, 0.8333, 0.2554], ["H", 1.0, 0.3333, 0.2554], ["O", 0.1589, 0.8386, 0.6329], ["Zr", 0.8347, 0.9687, 0.6639], ["O", 0.8798, 0.6619, 0.852], ["O", 0.0036, 0.5232, 0.9619], ["O", 0.1855, 0.3526, 0.9612], ["O", 0.3126, 0.3533, 0.9043], ["Tm", 0.1852, 0.014, 0.6585], ["O", 0.7321, 0.7529, 0.8098], ["O", 0.0697, 0.5257, 0.8565], ["O", 0.975, 0.9881, 0.9606], ["Tm", 0.2607, 0.4879, 0.8443], ["Zr", 0.9015, 0.7936, 0.7137], ["O", 0.368, 0.604, 0.805], ["O", 0.6055, 0.2029, 0.6954], ["O", 0.2425, 0.1812, 0.691], ["Zr", 0.1169, 0.9358, 0.7683], ["Zr", 0.669, 0.5901, 0.6612], ["O", 0.5188, 0.9958, 0.6347], ["Tm", 0.8702, 0.5109, 0.9321], ["O", 0.6757, 0.992, 0.6774], ["Zr", 0.8564, 0.8131, 0.869], ["O", 0.5837, 0.9128, 0.8258], ["O", 0.3828, 0.7122, 0.8597], ["O", 0.9906, 0.9924, 0.6363], ["O", 0.7643, 0.4922, 0.7997], ["O", 0.3506, 0.6793, 0.6336], ["O", 0.6639, 0.8176, 0.6363], ["O", 0.0059, 0.0041, 0.8566], ["O", 0.1196, 0.5848, 0.6846], ["O", 0.5092, 0.4989, 0.6337], ["Zr", 0.9282, 0.5396, 0.8279], ["O", 0.8184, 0.1528, 0.9609], ["O", 0.3248, 0.1922, 0.6344], ["O", 0.6735, 0.8035, 0.8652], ["O", 0.5893, 0.331, 0.7391], ["O", 0.0906, 0.2768, 0.8563], ["O", 0.8434, 0.8408, 0.9126], ["Zr", 0.3229, 0.0366, 0.8412], ["O", 0.9713, 0.1659, 0.9055], ["Zr", 0.9195, 0.2724, 0.7702], ["Zr", 0.1941, 0.7016, 0.8846], ["O", 0.0057, 0.4995, 0.6313], ["O", 0.0208, 0.4725, 0.7956], ["O", 0.3404, 0.9964, 0.6851], ["Tm", 0.4101, 0.1722, 0.7131], ["O", 0.4985, 0.6802, 0.9177], ["Zr", 0.7823, 0.6656, 0.7798], ["O", 0.2881, 0.9889, 0.7415], ["O", 0.2082, 0.8463, 0.856], ["O", 0.6675, 0.844, 0.9595], ["Zr", 0.7533, 0.3973, 0.7091], ["Zr", 0.5525, 0.7086, 0.828], ["O", 0.8385, 0.6766, 0.9583], ["Zr", 0.6776, 0.1716, 0.6588], ["Zr", 0.6352, 0.185, 0.9299], ["Zr", 0.5477, 0.9037, 0.8737], ["O", 0.1232, 0.1125, 0.7598], ["O", 0.0496, 0.7548, 0.7368], ["Zr", 0.2895, 0.5756, 0.7111], ["O", 0.3049, 0.1881, 0.8603], ["Tm", 0.0073, 0.6626, 0.6558], ["O", 0.7495, 0.7703, 0.6844], ["O", 0.5092, 0.016, 0.9606], ["Zr", 0.4915, 0.826, 0.6573], ["Zr", 0.4786, 0.8361, 0.94], ["O", 0.7229, 0.2138, 0.7853], ["Zr", 0.0377, 0.8576, 0.9361], ["Zr", 0.0819, 0.1427, 0.8206], ["Zr", 0.0407, 0.396, 0.6618], ["Zr", 0.845, 0.0294, 0.9354], ["Zr", 0.2349, 0.8326, 0.7102], ["O", 0.8055, 0.3358, 0.8421], ["O", 0.6765, 0.5388, 0.9061], ["O", 0.826, 0.6494, 0.6331], ["O", 0.4715, 0.5188, 0.8502], ["O", 0.1737, 0.8747, 0.9636], ["O", 0.1723, 0.0156, 0.809], ["O", 0.5257, 0.2297, 0.9065], ["O", 0.7398, 0.6182, 0.7362], ["O", 0.2407, 0.3274, 0.8097], ["O", 0.5025, 0.0486, 0.8592], ["Tm", 0.5903, 0.3169, 0.7832], ["O", 0.8574, 0.3283, 0.682], ["O", 0.4866, 0.149, 0.8126], ["O", 0.824, 0.322, 0.908], ["O", 0.0358, 0.7033, 0.9099], ["O", 0.7627, 0.1015, 0.8617], ["O", 0.3422, 0.3296, 0.7372], ["O", 0.6526, 0.9957, 0.9144], ["O", 0.1904, 0.5348, 0.9062], ["O", 0.1654, 0.3494, 0.6354], ["O", 0.5413, 0.4933, 0.7766], ["O", 0.8355, 0.5848, 0.6875], ["Zr", 0.5284, 0.5004, 0.727], ["O", 0.3827, 0.7754, 0.6944], ["Zr", 0.9127, 0.286, 0.8738], ["O", 0.6885, 0.3393, 0.959], ["Zr", 0.3009, 0.4937, 0.9333], ["O", 0.8557, 0.1686, 0.6382], ["O", 0.6693, 0.3119, 0.6342], ["O", 0.3793, 0.8479, 0.9052], ["O", 0.3388, 0.6681, 0.9622], ["O", 0.1496, 0.4049, 0.7524], ["Zr", 0.3298, 0.4563, 0.7754], ["Tm", 0.4948, 0.3814, 0.8828], ["Tm", 0.3314, 0.3596, 0.6611], ["O", 0.0684, 0.8305, 0.6872], ["O", 0.447, 0.559, 0.6892], ["O", 0.963, 0.0053, 0.6993], ["O", 0.9307, 0.1545, 0.8023], ["O", 0.8924, 0.4335, 0.7427], ["O", 0.5022, 0.518, 0.9596], ["O", 0.5688, 0.4193, 0.6894], ["Zr", 0.1471, 0.1679, 0.889], ["O", 0.4317, 0.6048, 0.7427], ["O", 0.166, 0.3733, 0.6929], ["Zr", 0.6596, 0.1224, 0.8253], ["O", 0.9228, 0.1776, 0.7362], ["Zr", 0.6587, 0.6592, 0.9341], ["Zr", 0.1102, 0.2057, 0.7239], ["Zr", 0.0554, 0.5975, 0.7611], ["O", 0.9095, 0.8542, 0.7572], ["O", 0.1425, 0.0165, 0.9105], ["O", 0.0033, 0.7117, 0.7904], ["O", 0.2372, 0.6864, 0.7408]]}, "structure_after_r2scan": {"lattice_angstrom": [[9.567, 5.524, 0.0], [-9.567, 5.524, 0.0], [0.0, 0.0, 47.17]], "sites_fractional": [["Ga", 0.0002, 0.4983, 0.592], ["Ga", 0.167, 0.8332, 0.5944], ["Ga", 0.9987, 0.9977, 0.5962], ["Ga", 0.1662, 0.3326, 0.5955], ["Ga", 0.3327, 0.6649, 0.5948], ["Ga", 0.3344, 0.1703, 0.596], ["Ga", 0.5003, 0.4982, 0.5944], ["Ga", 0.6647, 0.8297, 0.5957], ["Ga", 0.501, 0.9994, 0.5946], ["Ga", 0.6674, 0.3319, 0.5956], ["Ga", 0.8319, 0.6647, 0.5938], ["Ga", 0.8378, 0.1664, 0.5968], ["N", 0.1681, 0.6671, 0.5806], ["N", 0.3352, 0.0024, 0.582], ["N", 0.1642, 0.165, 0.5819], ["N", 0.3332, 0.4981, 0.5815], ["N", 0.5009, 0.8326, 0.5812], ["N", 0.5016, 0.3326, 0.5813], ["N", 0.6658, 0.6659, 0.5812], ["N", 0.832, 0.9979, 0.5826], ["N", 0.6706, 0.1653, 0.5819], ["N", 0.8323, 0.4983, 0.5807], ["N", 0.9985, 0.8328, 0.5812], ["N", 0.9999, 0.3301, 0.5811], ["Ga", 0.1675, 0.6674, 0.5396], ["Ga", 0.3339, 0.0009, 0.5403], ["Ga", 0.1662, 0.1664, 0.5404], ["Ga", 0.3331, 0.4996, 0.5401], ["Ga", 0.5005, 0.8334, 0.54], ["Ga", 0.5002, 0.3329, 0.5401], ["Ga", 0.6664, 0.6668, 0.5398], ["Ga", 0.8332, 1.0, 0.5406], ["Ga", 0.6678, 0.1667, 0.5404], ["Ga", 0.8325, 0.4995, 0.5396], ["Ga", 0.9997, 0.8337, 0.54], ["Ga", 0.9998, 0.3319, 0.5398], ["N", 0.0, 0.5, 0.5262], ["N", 0.1667, 0.8333, 0.5262], ["N", 0.0, 0.0, 0.5262], ["N", 0.1667, 0.3333, 0.5262], ["N", 0.3333, 0.6667, 0.5262], ["N", 0.3333, 0.1667, 0.5262], ["N", 0.5, 0.5, 0.5262], ["N", 0.6667, 0.8333, 0.5262], ["N", 0.5, 0.0, 0.5262], ["N", 0.6667, 0.3333, 0.5262], ["N", 0.8333, 0.6667, 0.5262], ["N", 0.8333, 0.1667, 0.5262], ["Ga", 0.0, 0.5, 0.4847], ["Ga", 0.1667, 0.8333, 0.4847], ["Ga", 0.0, 0.0, 0.4847], ["Ga", 0.1667, 0.3333, 0.4847], ["Ga", 0.3333, 0.6667, 0.4847], ["Ga", 0.3333, 0.1667, 0.4847], ["Ga", 0.5, 0.5, 0.4847], ["Ga", 0.6667, 0.8333, 0.4847], ["Ga", 0.5, 0.0, 0.4847], ["Ga", 0.6667, 0.3333, 0.4847], ["Ga", 0.8333, 0.6667, 0.4847], ["Ga", 0.8333, 0.1667, 0.4847], ["N", 0.1667, 0.6667, 0.4711], ["N", 0.3333, 1.0, 0.4711], ["N", 0.1667, 0.1667, 0.4711], ["N", 0.3333, 0.5, 0.4711], ["N", 0.5, 0.8333, 0.4711], ["N", 0.5, 0.3333, 0.4711], ["N", 0.6667, 0.6667, 0.4711], ["N", 0.8333, 1.0, 0.4711], ["N", 0.6667, 0.1667, 0.4711], ["N", 0.8333, 0.5, 0.4711], ["N", 0.0, 0.8333, 0.4711], ["N", 1.0, 0.3333, 0.4711], ["Ga", 0.1667, 0.6667, 0.4296], ["Ga", 0.3333, 1.0, 0.4296], ["Ga", 0.1667, 0.1667, 0.4296], ["Ga", 0.3333, 0.5, 0.4296], ["Ga", 0.5, 0.8333, 0.4296], ["Ga", 0.5, 0.3333, 0.4296], ["Ga", 0.6667, 0.6667, 0.4296], ["Ga", 0.8333, 1.0, 0.4296], ["Ga", 0.6667, 0.1667, 0.4296], ["Ga", 0.8333, 0.5, 0.4296], ["Ga", 0.0, 0.8333, 0.4296], ["Ga", 1.0, 0.3333, 0.4296], ["N", 0.0, 0.5, 0.4161], ["N", 0.1667, 0.8333, 0.4161], ["N", 0.0, 0.0, 0.4161], ["N", 0.1667, 0.3333, 0.4161], ["N", 0.3333, 0.6667, 0.4161], ["N", 0.3333, 0.1667, 0.4161], ["N", 0.5, 0.5, 0.4161], ["N", 0.6667, 0.8333, 0.4161], ["N", 0.5, 0.0, 0.4161], ["N", 0.6667, 0.3333, 0.4161], ["N", 0.8333, 0.6667, 0.4161], ["N", 0.8333, 0.1667, 0.4161], ["Ga", 0.0, 0.5, 0.3746], ["Ga", 0.1667, 0.8333, 0.3746], ["Ga", 0.0, 0.0, 0.3746], ["Ga", 0.1667, 0.3333, 0.3746], ["Ga", 0.3333, 0.6667, 0.3746], ["Ga", 0.3333, 0.1667, 0.3746], ["Ga", 0.5, 0.5, 0.3746], ["Ga", 0.6667, 0.8333, 0.3746], ["Ga", 0.5, 0.0, 0.3746], ["Ga", 0.6667, 0.3333, 0.3746], ["Ga", 0.8333, 0.6667, 0.3746], ["Ga", 0.8333, 0.1667, 0.3746], ["N", 0.1667, 0.6667, 0.361], ["N", 0.3333, 1.0, 0.361], ["N", 0.1667, 0.1667, 0.361], ["N", 0.3333, 0.5, 0.361], ["N", 0.5, 0.8333, 0.361], ["N", 0.5, 0.3333, 0.361], ["N", 0.6667, 0.6667, 0.361], ["N", 0.8333, 1.0, 0.361], ["N", 0.6667, 0.1667, 0.361], ["N", 0.8333, 0.5, 0.361], ["N", 0.0, 0.8333, 0.361], ["N", 1.0, 0.3333, 0.361], ["H", 0.3333, 1.0, 0.3394], ["H", 0.1667, 0.1667, 0.3394], ["H", 0.3333, 0.5, 0.3394], ["H", 0.5, 0.8333, 0.3394], ["H", 0.6667, 0.6667, 0.3394], ["H", 0.6667, 0.1667, 0.3394], ["H", 0.8333, 0.5, 0.3394], ["H", 0.0, 0.8333, 0.3394], ["H", 1.0, 0.3333, 0.3394], ["Ga", 0.0015, 0.502, 0.9987], ["Ga", 0.1668, 0.8335, 0.0006], ["Ga", 0.9963, 0.9975, 0.9997], ["Ga", 0.1659, 0.3356, 0.9988], ["Ga", 0.33, 0.6642, 0.0013], ["Ga", 0.3326, 0.1666, 0.0062], ["Ga", 0.4976, 0.5018, 0.9986], ["Ga", 0.6679, 0.8356, 0.9997], ["Ga", 0.503, 0.0052, 0.0001], ["Ga", 0.672, 0.3359, 0.998], ["Ga", 0.8347, 0.6666, 0.9987], ["Ga", 0.8334, 0.1691, 0.9994], ["N", 0.1672, 0.6687, 0.0142], ["N", 0.3357, 0.0016, 0.0142], ["N", 0.1644, 0.1658, 0.0129], ["N", 0.3333, 0.4993, 0.0141], ["N", 0.5003, 0.8354, 0.013], ["N", 0.502, 0.3352, 0.0121], ["N", 0.6672, 0.6675, 0.0125], ["N", 0.8328, 0.0015, 0.0136], ["N", 0.6678, 0.17, 0.0135], ["N", 0.8325, 0.5014, 0.0133], ["N", 0.9983, 0.833, 0.0137], ["N", 1.0, 0.3338, 0.0132], ["Ga", 0.1662, 0.6663, 0.0551], ["Ga", 0.3338, 0.9986, 0.0558], ["Ga", 0.1644, 0.1667, 0.0553], ["Ga", 0.3334, 0.4998, 0.055], ["Ga", 0.5003, 0.8335, 0.0547], ["Ga", 0.5027, 0.3357, 0.0549], ["Ga", 0.6674, 0.6671, 0.0543], ["Ga", 0.8329, 0.0004, 0.0548], ["Ga", 0.6674, 0.1676, 0.0547], ["Ga", 0.8336, 0.5006, 0.0544], ["Ga", 0.9989, 0.8327, 0.0548], ["Ga", 0.9998, 0.3337, 0.0544], ["N", 0.0, 0.5, 0.0686], ["N", 0.1667, 0.8333, 0.0686], ["N", 0.0, 0.0, 0.0686], ["N", 0.1667, 0.3333, 0.0686], ["N", 0.3333, 0.6667, 0.0686], ["N", 0.3333, 0.1667, 0.0686], ["N", 0.5, 0.5, 0.0686], ["N", 0.6667, 0.8333, 0.0686], ["N", 0.5, 0.0, 0.0686], ["N", 0.6667, 0.3333, 0.0686], ["N", 0.8333, 0.6667, 0.0686], ["N", 0.8333, 0.1667, 0.0686], ["Ga", 0.0, 0.5, 0.1101], ["Ga", 0.1667, 0.8333, 0.1101], ["Ga", 0.0, 0.0, 0.1101], ["Ga", 0.1667, 0.3333, 0.1101], ["Ga", 0.3333, 0.6667, 0.1101], ["Ga", 0.3333, 0.1667, 0.1101], ["Ga", 0.5, 0.5, 0.1101], ["Ga", 0.6667, 0.8333, 0.1101], ["Ga", 0.5, 0.0, 0.1101], ["Ga", 0.6667, 0.3333, 0.1101], ["Ga", 0.8333, 0.6667, 0.1101], ["Ga", 0.8333, 0.1667, 0.1101], ["N", 0.1667, 0.6667, 0.1237], ["N", 0.3333, 1.0, 0.1237], ["N", 0.1667, 0.1667, 0.1237], ["N", 0.3333, 0.5, 0.1237], ["N", 0.5, 0.8333, 0.1237], ["N", 0.5, 0.3333, 0.1237], ["N", 0.6667, 0.6667, 0.1237], ["N", 0.8333, 1.0, 0.1237], ["N", 0.6667, 0.1667, 0.1237], ["N", 0.8333, 0.5, 0.1237], ["N", 0.0, 0.8333, 0.1237], ["N", 1.0, 0.3333, 0.1237], ["Ga", 0.1667, 0.6667, 0.1652], ["Ga", 0.3333, 1.0, 0.1652], ["Ga", 0.1667, 0.1667, 0.1652], ["Ga", 0.3333, 0.5, 0.1652], ["Ga", 0.5, 0.8333, 0.1652], ["Ga", 0.5, 0.3333, 0.1652], ["Ga", 0.6667, 0.6667, 0.1652], ["Ga", 0.8333, 1.0, 0.1652], ["Ga", 0.6667, 0.1667, 0.1652], ["Ga", 0.8333, 0.5, 0.1652], ["Ga", 0.0, 0.8333, 0.1652], ["Ga", 1.0, 0.3333, 0.1652], ["N", 0.0, 0.5, 0.1787], ["N", 0.1667, 0.8333, 0.1787], ["N", 0.0, 0.0, 0.1787], ["N", 0.1667, 0.3333, 0.1787], ["N", 0.3333, 0.6667, 0.1787], ["N", 0.3333, 0.1667, 0.1787], ["N", 0.5, 0.5, 0.1787], ["N", 0.6667, 0.8333, 0.1787], ["N", 0.5, 0.0, 0.1787], ["N", 0.6667, 0.3333, 0.1787], ["N", 0.8333, 0.6667, 0.1787], ["N", 0.8333, 0.1667, 0.1787], ["Ga", 0.0, 0.5, 0.2202], ["Ga", 0.1667, 0.8333, 0.2202], ["Ga", 0.0, 0.0, 0.2202], ["Ga", 0.1667, 0.3333, 0.2202], ["Ga", 0.3333, 0.6667, 0.2202], ["Ga", 0.3333, 0.1667, 0.2202], ["Ga", 0.5, 0.5, 0.2202], ["Ga", 0.6667, 0.8333, 0.2202], ["Ga", 0.5, 0.0, 0.2202], ["Ga", 0.6667, 0.3333, 0.2202], ["Ga", 0.8333, 0.6667, 0.2202], ["Ga", 0.8333, 0.1667, 0.2202], ["N", 0.1667, 0.6667, 0.2338], ["N", 0.3333, 1.0, 0.2338], ["N", 0.1667, 0.1667, 0.2338], ["N", 0.3333, 0.5, 0.2338], ["N", 0.5, 0.8333, 0.2338], ["N", 0.5, 0.3333, 0.2338], ["N", 0.6667, 0.6667, 0.2338], ["N", 0.8333, 1.0, 0.2338], ["N", 0.6667, 0.1667, 0.2338], ["N", 0.8333, 0.5, 0.2338], ["N", 0.0, 0.8333, 0.2338], ["N", 1.0, 0.3333, 0.2338], ["H", 0.3333, 1.0, 0.2554], ["H", 0.1667, 0.1667, 0.2554], ["H", 0.3333, 0.5, 0.2554], ["H", 0.5, 0.8333, 0.2554], ["H", 0.6667, 0.6667, 0.2554], ["H", 0.6667, 0.1667, 0.2554], ["H", 0.8333, 0.5, 0.2554], ["H", 0.0, 0.8333, 0.2554], ["H", 1.0, 0.3333, 0.2554], ["O", 0.1503, 0.833, 0.6328], ["Zr", 0.8312, 0.9653, 0.6639], ["O", 0.8752, 0.655, 0.8519], ["O", 0.0012, 0.5167, 0.9615], ["O", 0.1827, 0.3459, 0.9609], ["O", 0.3098, 0.3473, 0.9043], ["Tm", 0.1771, 0.0076, 0.6591], ["O", 0.7272, 0.7458, 0.8099], ["O", 0.0661, 0.5188, 0.8566], ["O", 0.9731, 0.9842, 0.9606], ["Tm", 0.256, 0.4804, 0.8444], ["Zr", 0.8964, 0.7881, 0.7138], ["O", 0.364, 0.5949, 0.8051], ["O", 0.6014, 0.1987, 0.6948], ["O", 0.2402, 0.176, 0.6912], ["Zr", 0.1116, 0.925, 0.7686], ["Zr", 0.6636, 0.5851, 0.6617], ["O", 0.5181, 0.9964, 0.6343], ["Tm", 0.8666, 0.5054, 0.9319], ["O", 0.6733, 0.9911, 0.6769], ["Zr", 0.8521, 0.8049, 0.8693], ["O", 0.5806, 0.9052, 0.8256], ["O", 0.3805, 0.7056, 0.8594], ["O", 0.9855, 0.9894, 0.636], ["O", 0.7604, 0.4853, 0.7998], ["O", 0.3501, 0.6827, 0.6332], ["O", 0.6605, 0.8187, 0.636], ["O", 0.0014, 0.9955, 0.8571], ["O", 0.1184, 0.5802, 0.6838], ["O", 0.5064, 0.4956, 0.6337], ["Zr", 0.9258, 0.5344, 0.8276], ["O", 0.8153, 0.1482, 0.9607], ["O", 0.3183, 0.1854, 0.6343], ["O", 0.6696, 0.7963, 0.8653], ["O", 0.5863, 0.324, 0.7391], ["O", 0.085, 0.268, 0.8564], ["O", 0.8391, 0.8353, 0.913], ["Zr", 0.3179, 0.0281, 0.8413], ["O", 0.9674, 0.1596, 0.9057], ["Zr", 0.9145, 0.2623, 0.77], ["Zr", 0.1894, 0.6948, 0.8847], ["O", 0.0036, 0.4945, 0.6309], ["O", 0.0158, 0.4639, 0.7953], ["O", 0.3338, 0.987, 0.6851], ["Tm", 0.4055, 0.1631, 0.7136], ["O", 0.4957, 0.6746, 0.9177], ["Zr", 0.7739, 0.6568, 0.7798], ["O", 0.2824, 0.9773, 0.7417], ["O", 0.2034, 0.8347, 0.8553], ["O", 0.665, 0.8388, 0.9596], ["Zr", 0.7479, 0.3915, 0.7091], ["Zr", 0.5474, 0.7013, 0.8281], ["O", 0.8357, 0.6711, 0.9583], ["Zr", 0.6771, 0.1715, 0.6584], ["Zr", 0.632, 0.1786, 0.93], ["Zr", 0.5446, 0.8956, 0.8738], ["O", 0.1193, 0.0997, 0.7586], ["O", 0.0422, 0.7454, 0.7367], ["Zr", 0.2868, 0.571, 0.7102], ["O", 0.3008, 0.1806, 0.8606], ["Tm", 0.0005, 0.6547, 0.6559], ["O", 0.7471, 0.768, 0.6839], ["O", 0.5062, 0.0102, 0.9606], ["Zr", 0.4889, 0.8269, 0.6573], ["Zr", 0.475, 0.8304, 0.9399], ["O", 0.7175, 0.2045, 0.7855], ["Zr", 0.0352, 0.853, 0.9362], ["Zr", 0.0775, 0.1341, 0.8211], ["Zr", 0.0377, 0.3893, 0.6612], ["Zr", 0.842, 0.024, 0.9353], ["Zr", 0.2286, 0.8233, 0.7102], ["O", 0.8033, 0.3292, 0.8419], ["O", 0.6743, 0.5343, 0.9063], ["O", 0.8199, 0.6452, 0.6331], ["O", 0.4672, 0.5112, 0.8504], ["O", 0.1721, 0.8687, 0.9633], ["O", 0.1678, 0.0085, 0.8092], ["O", 0.5218, 0.222, 0.9066], ["O", 0.7328, 0.6133, 0.7358], ["O", 0.2361, 0.3184, 0.8099], ["O", 0.4968, 0.0385, 0.8591], ["Tm", 0.5872, 0.3077, 0.7833], ["O", 0.8545, 0.3283, 0.6815], ["O", 0.4799, 0.1388, 0.8126], ["O", 0.8186, 0.3156, 0.9078], ["O", 0.0318, 0.6988, 0.9098], ["O", 0.7582, 0.0944, 0.8618], ["O", 0.3397, 0.3197, 0.738], ["O", 0.6491, 0.9892, 0.9146], ["O", 0.1882, 0.5273, 0.9057], ["O", 0.1653, 0.348, 0.6349], ["O", 0.5397, 0.4881, 0.7764], ["O", 0.8294, 0.5799, 0.6876], ["Zr", 0.5226, 0.4926, 0.7271], ["O", 0.3798, 0.7708, 0.6945], ["Zr", 0.9079, 0.2799, 0.8736], ["O", 0.6852, 0.3346, 0.9589], ["Zr", 0.2981, 0.488, 0.9332], ["O", 0.8552, 0.1693, 0.6378], ["O", 0.6685, 0.3117, 0.6339], ["O", 0.3756, 0.8398, 0.9052], ["O", 0.3359, 0.6629, 0.9621], ["O", 0.1426, 0.3859, 0.7529], ["Zr", 0.3249, 0.4461, 0.7755], ["Tm", 0.4916, 0.3751, 0.8826], ["Tm", 0.329, 0.3539, 0.6614], ["O", 0.0627, 0.8232, 0.6873], ["O", 0.4459, 0.556, 0.6888], ["O", 0.962, 0.0007, 0.6987], ["O", 0.9281, 0.1441, 0.8017], ["O", 0.8875, 0.4241, 0.7424], ["O", 0.4996, 0.5134, 0.9597], ["O", 0.5615, 0.412, 0.6893], ["Zr", 0.1429, 0.1621, 0.8893], ["O", 0.4221, 0.5927, 0.7425], ["O", 0.1632, 0.3676, 0.6924], ["Zr", 0.6544, 0.1137, 0.8255], ["O", 0.9162, 0.168, 0.7357], ["Zr", 0.6561, 0.6547, 0.9343], ["Zr", 0.1067, 0.1996, 0.7241], ["Zr", 0.0474, 0.5887, 0.7611], ["O", 0.9038, 0.8451, 0.7574], ["O", 0.1394, 0.0099, 0.9104], ["O", 0.9984, 0.7036, 0.7907], ["O", 0.2278, 0.6724, 0.7404]]}, "definitions": "The barrier for holes is the channel's valence edge less the insulator's, and that for electrons is the insulator's conduction edge less the channel's. By our own rule, the glass's valence edge passes over one filled level for every 20 anions, which in oxides usually puts it 0.2 to 0.7 eV under the highest, and with nitrogen can put it further. Its conduction edge passes over up to as many empty levels that are spread over fewer than ten atoms.", "run_times": ["r²SCAN and HSE06 on the channel's crystal in our DFT code (4 atoms): 11 s on 16 vCPUs (Intel Xeon).", "melt, quench and vibrations of the glass with PET-MAD, 6 runs (87 atoms): 1,314 to 1,833 s each on 4 vCPUs (AMD EPYC).", "r²SCAN relaxation of the glass in our DFT code, 6 runs (87 atoms): 133 to 498 s each on 16 vCPUs (AMD EPYC, Intel Xeon).", "levels of the glass in our DFT code, once with HSE06 and twice with dielectric-dependent PBE0, 6 runs (87 atoms): 138 to 390 s each on 16 vCPUs (AMD EPYC, Intel Xeon).", "melt and quench of the insulator on the channel with PET-MAD, 10 runs (293 atoms): 1,322 to 3,260 s each on 16 vCPUs (AMD EPYC).", "r²SCAN relaxation of the stack in our DFT code, 10 runs (383 atoms): 284 to 742 s each on 16 vCPUs (AMD EPYC, Intel Xeon)."]}